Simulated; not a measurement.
{"formula": "AgInSn", "space_group": "Ima2", "property": "relaxed structure and formation energy", "method": {"name": "r²SCAN", "program": "dft", "known_error": "On alloys and other crystals with few anions or none in our tests, it missed measured formation enthalpies by 0.05 eV per atom and volumes by 1.5% on average. Its competing phases and elements may have used any of our builds. Put on one zero, their energies agreed within 0.13 meV per atom in nine of ten, but about one magnetic run in fifty ended in another state."}, "notes": ["A learned potential took the relaxation's first steps, and DFT finished it. No distortion of lower symmetry was looked for, except any that an order of spins or orbitals brings, so the crystal may be unstable against one.", "The values with spin–orbit coupling rest on a further run, with no atom moved. All the others leave it out.", "The hull is built from a list of measured and predicted phases of these elements, in the same method. Most of those were relaxed by a learned potential and then loosely by DFT, which in a few left the potential's cell as it was.", "In our tests the cohesive energies of 22 transition metals missed by 0.4 eV per atom on average, and a compound carries its elements' errors in proportion.", "The states at the Fermi level are averaged over about 0.1 eV.", "The formation energy is relative to fcc Ag, tetragonal In and grey Sn.", "Our list of phases has no other structure of this formula, so none was compared.", "r²SCAN puts grey tin, the reference for Sn, about 0.1 eV per atom too far below white tin, the metal (against the real difference in Mehl et al., arXiv:2010.07168). So a metal's formation energy can be about 0.1 eV too high for each Sn atom, as our fit to measured intermetallics also finds, with a wide scatter. That changes its energy above the hull only where elemental Sn is a competing phase."], "structure": {"cell": {"a": 5.805, "b": 6.9, "c": 6.874}, "sites": [["Ag", "4a", 0, 0, 0], ["In", "4b", 0.25, 0.1594, 0.3399], ["Sn", "4b", 0.25, 0.6541, 0.1526]], "relaxed_in": "r²SCAN", "before_relaxation": {"source": "a calculated one from the Alexandria database", "space_group": "Ima2", "cell": {"a": 5.761, "b": 7.007, "c": 7.036}, "sites": [["Ag", "4a", 0, 0, 0], ["In", "4b", 0.25, 0.1567, 0.3422], ["Sn", "4b", 0.25, 0.6536, 0.1539]]}}, "values": {"formation_energy_eV_per_atom": 0.048, "energy_above_hull_meV_per_atom": 89, "cohesive_energy_eV_per_atom": 2.79, "band_gap_eV": 0.0, "states_at_fermi_level_per_eV_per_atom": 0.4, "unenhanced_sommerfeld_coefficient_mJ_per_K2_per_mol_of_atoms": 0.94, "density_g_per_cm3": 8.24, "volume_Å3_per_atom": 22.95, "magnetic_order": "none", "formation_energy_with_spin_orbit_eV_per_atom": 0.05, "band_gap_with_spin_orbit_eV": 0.0, "states_at_fermi_level_with_spin_orbit_per_eV_per_atom": 0.4, "dimensions_of_bonding": 3, "is_polar": true, "nearest_neighbours_Å": {"Ag–Ag": 2.9, "Ag–In": 2.96, "Ag–Sn": 2.98}, "neighbours": {"Ag": "2 Ag at 2.90 Å, 4 In (2 at 2.96 and 2 at 2.97 Å) and 4 Sn (2 at 2.98 and 2 at 2.99 Å)", "In": "4 Ag (2 at 2.96 and 2 at 2.97 Å), 7 Sn (1 at 3.05 and 6 at 3.43 to 3.72 Å) and 4 In (2 at 3.64 and 2 at 3.66 Å)", "Sn": "4 Ag (2 at 2.98 and 2 at 2.99 Å), 7 In (1 at 3.05 and 6 at 3.43 to 3.72 Å) and 4 Sn (2 at 3.60 and 2 at 3.68 Å)"}, "lowest_mixture_of_other_formulas": [{"formula": "AgIn2", "space_group": "Fm-3m", "share_of_atoms": 0.4, "formation_energy_eV_per_atom": -0.066, "structure_is_by_analogy": true}, {"formula": "Sn", "share_of_atoms": 0.333}, {"formula": "Ag3In", "space_group": "Pmmn", "share_of_atoms": 0.267, "formation_energy_eV_per_atom": -0.054, "structure_is_by_analogy": true}], "energy_above_that_mixture_meV_per_atom": 89}, "notes_on_the_results": {"notes": ["The AgIn₂ in the mixture lies 19 meV per atom below a measured form, which is in space group I4/mcm (COD 1509415).", "The relaxed crystal is itself among the listed phases, one from Alexandria.", "No lower state came from starting with parallel or opposed spins."]}, "run_times": {"relaxation_and_ground_state": ["The learned potential PET-MAD, first guess at the structure, which DFT may not use (6 atoms): 10 s on 4 vCPUs (AMD EPYC).", "r²SCAN single point, 9 runs: from 10 s (6 atoms, 4×4×4 k-mesh, spin-polarised) to 35 s (12 atoms, 108 k-points, spin-polarised, light settings) on 4 vCPUs (AMD EPYC), summing to 3.2 min.", "r²SCAN single point, 2 runs (12 atoms, 108 k-points, spin-polarised, light settings): 14 s each on 16 vCPUs (AMD EPYC).", "r²SCAN relaxation, 2 runs (6 atoms): 10 s (320 k-points, 6 steps) and 15 s (9×9×9 k-mesh, 5 steps) on 16 vCPUs (AMD EPYC).", "r²SCAN single point with band energies (6 atoms, 7×7×7 k-mesh, bands at 244 k-points): 10 s on 16 vCPUs (AMD EPYC).", "r²SCAN single point with density of states (6 atoms, 5×5×5 k-mesh, 10×10×10 k-mesh for the density of states): 24 s on 4 vCPUs (AMD EPYC).", "r²SCAN+SOC single point with density of states (6 atoms, 5×5×5 k-mesh, 10×10×10 k-mesh for the density of states): 24 s on 16 vCPUs (AMD EPYC).", "Together these used 38 vCPU-minutes."]}}